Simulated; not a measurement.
{"formula": "SrGd2Al2O7", "space_group": "I4/mmm", "property": "effective masses", "method": {"name": "r²SCAN without spin–orbit coupling or phonons, as the bare bands' conductivity masses, averaged over each edge's carriers at 300 K", "program": "The DFT code and BoltzTraP2 26.3.1", "known_error": "We have no test on magnets, whose masses depend strongly on the functional."}, "notes": ["A carrier's mass is the harmonic mean over directions.", "The distance to the next band is the least at one k-point, among the states within 0.1 eV of the edge.", "Spin–orbit coupling on its heavy atoms can change the masses markedly.", "The moments are held in their order, which a real crystal may have lost at 300 K. Another order, even of nearly the same energy, can halve or double a heavy mass.", "The remaining notes are on the crystal's structure and ground state.", "The gap in r²SCAN is typically 20 to 30% too narrow, by our tests.", "r²SCAN can choose the wrong magnetic order, or give one to a crystal that really has none."], "values": {"electron_mass_mₑ": 1.4, "electron_masses_by_direction_mₑ": {"in the ab plane": 1.2, "along c": 2.5}, "electron_density_of_states_mass_mₑ": 1.3, "effective_density_of_conduction_states_at_300_K_per_cm3": 3.7e+19, "distance_to_the_next_conduction_band_of_its_spin_eV": 0.41, "hole_mass_mₑ": 1.7, "hole_masses_by_direction_mₑ": {"in the ab plane": 1.4, "along c": 3.2}, "hole_density_of_states_mass_mₑ": 4.3, "effective_density_of_valence_states_at_300_K_per_cm3": 2.2e+20, "distance_to_the_next_valence_band_of_its_spin_eV": 0.0}, "structure": {"cell": {"a": 3.707, "c": 19.732}, "sites": [["Sr", "2a", 0, 0, 0], ["Gd", "4e", 0, 0, 0.1815], ["Al", "4e", 0, 0, 0.4053], ["O", "2b", 0, 0, 0.5], ["O", "4e", 0, 0, 0.2964], ["O", "8g", 0, 0.5, 0.104]], "relaxed_in": "r²SCAN", "starting_structure": "a calculated one from the Materials Project"}, "ground_state": {"method": "r²SCAN", "program": "dft", "energy_above_hull_meV_per_atom": 0, "magnetic_order": "antiferromagnetic"}, "notes_on_the_results": {"notes": ["The magnetic cell is twice as large as the crystal's primitive cell. That folds the bands, so the next band can be the same one, brought from another wavevector."]}, "run_times": {"this_property": ["r²SCAN single point with band energies, 6 runs (24 atoms, 144 k-points, spin-polarised): from 24 s (bands at 48 k-points) to 67 s (bands at 320 k-points) on 16 vCPUs (AMD EPYC), summing to 4.4 min.", "BoltzTraP2, band interpolation and Boltzmann transport (24 atoms, 16 bands, 584 irreducible k-points): 25 s on 4 vCPUs (AMD EPYC).", "Together these used 73 vCPU-minutes."]}}